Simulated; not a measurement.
{"formula": "BaSrGa2Ge2", "space_group": "P6_3/mmc", "property": "plasma frequency and Fermi velocity", "method": {"name": "r²SCAN", "program": "The DFT code and BoltzTraP2 26.3.1", "known_error": "In our tests on 28 metals, its plasma frequencies missed the measured ones by 13% in the median and were mostly too high, most of all in the magnets Fe and FeSn, at 1.7 and 2.6 times the measured."}, "notes": ["BoltzTraP2 interpolated the bands from 2728 irreducible k-points. The sums over the Fermi surface are at 300 K, without spin–orbit coupling. The plasma frequency is Drude's, unscreened. All electrons are taken to have one mean free path λ, which isn't calculated. Correlations that make electrons heavier are left out."], "structure": {"cell": {"a": 4.284, "c": 19.925}, "sites": [["Ba", "2b", 0, 0, 0.25], ["Sr", "2a", 0, 0, 0], ["Ga", "4f", "1/3", "2/3", 0.1341], ["Ge", "4f", "1/3", "2/3", 0.6082]], "relaxed_in": "r²SCAN", "starting_structure": "a calculated one from the Open Quantum Materials Database"}, "values": {"plasma_frequency_eV": 3.21, "rms_fermi_velocity_1e5_m_per_s": 5.21, "resistivity_times_mean_free_path_1e-16_ohm_m2": 25.9, "lowest_plasma_frequency_eV": 3.08, "highest_plasma_frequency_eV": 3.45, "resistivity_times_mean_free_path_along_best_axis_1e-16_ohm_m2": 25.1, "resistivity_times_mean_free_path_along_worst_axis_1e-16_ohm_m2": 26.3}, "ground_state": {"method": "r²SCAN", "program": "dft", "energy_above_hull_meV_per_atom": 1, "magnetic_order": "none"}, "notes_on_the_results": {"notes": ["The plasma frequency is 3.08 eV in the ab plane and 3.45 along c, with a root mean square of 3.21. On their own k-mesh, these sums have 0.38 states per eV and atom at the Fermi level.", "The resistivity times λ is 26.3 × 10⁻¹⁶ Ω m² in the ab plane and 25.1 along c, with a harmonic mean of 25.9."]}, "run_times": {"this_property": ["r²SCAN single point with band energies (12 atoms, 162 k-points, bands at 32 k-points): 18 s on 4 vCPUs (AMD EPYC).", "r²SCAN single point with band energies, 11 runs (12 atoms, 162 k-points): from 12 s (bands at 81 k-points) to 58 s (bands at 1,364 k-points) on 16 vCPUs (AMD EPYC), summing to 5.4 min.", "BoltzTraP2, band interpolation and Boltzmann transport, 6 runs (12 atoms, 5 bands): from 3 s (32 irreducible k-points) to 77 s (2,728 irreducible k-points) on 4 vCPUs (AMD EPYC), summing to 1.8 min.", "Together these used 95 vCPU-minutes."]}}